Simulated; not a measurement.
{"formula": "Cu3In2(PO4)4", "space_group": "P2_1/c", "property": "altermagnetism and spin splitting", "method": {"name": "r²SCAN+U (U = 3 eV on Cu)", "program": "dft", "known_error": "Its classing of a given order agreed with a second analysis for all 137 antiferromagnets in our tests, and r²SCAN overstated the largest splitting by 40% in the one metal that we set against photoemission (Yang et al., arXiv:2405.12575)."}, "notes": ["These values belong to the calculated collinear order, which may well not be the real one, and another order would have others.", "A mean splitting is over a k-mesh with points where symmetry allows no splitting, which in our tests made it typically 5% too low, and can hide most of a small one.", "The remaining notes are on the crystal's structure and ground state.", "In our tests on ten oxides and oxychlorides of divalent Cu, the gap in r²SCAN with a U missed measured ones by 0.4 eV on average, and was from 1.0 too narrow to 0.4 too wide.", "r²SCAN+U can choose the wrong magnetic order, or give one to a crystal that really has none."], "structure": {"cell": {"a": 8.927, "b": 8.843, "c": 7.885, "beta": 107.99}, "sites": [["Cu", "2a", 0, 0, 0], ["Cu", "4e", 0.4062, 0.1281, 0.3901], ["In", "4e", 0.2446, 0.5006, 0.2471], ["P", "4e", 0.087, 0.1884, 0.3567], ["P", "4e", 0.4006, 0.6622, 0.6596], ["O", "4e", 0.061, 0.6397, 0.1037], ["O", "4e", 0.0874, 0.1357, 0.8428], ["O", "4e", 0.112, 0.126, 0.1881], ["O", "4e", 0.2381, 0.1342, 0.5088], ["O", "4e", 0.2663, 0.61, 0.5014], ["O", "4e", 0.4041, 0.6627, 0.1905], ["O", "4e", 0.4058, 0.5843, 0.834], ["O", "4e", 0.4376, 0.1467, 0.8809]], "relaxed_in": "r²SCAN+U (U = 3 eV on Cu)", "starting_structure": "a measured one from the Crystallography Open Database"}, "values": {"is_altermagnet": true, "largest_spin_moment_within_a_sphere_μB": 0.75, "wave_type": "d", "mean_splitting_in_the_top_1_eV_of_filled_states_eV": 0.015, "mean_splitting_in_the_bottom_1_eV_of_empty_states_eV": 0.001, "largest_splitting_in_those_filled_states_eV": 0.115, "is_clearly_below_other_sorts_of_order": false, "best_other_order_less_best_altermagnet_meV_per_magnetic_atom": 0.2}, "ground_state": {"method": "r²SCAN+U", "program": "dft", "energy_above_hull_meV_per_atom": 2, "magnetic_order": "antiferromagnetic"}, "notes_on_the_results": {"notes": ["In the calculated order, spins are parallel out to 4.12 Å, and opposed in all of the Cu2–Cu2 pairs at 4.49 Å and in all of the Cu1–Cu2 pairs at 5.16 Å. An element's sites are numbered as they come in the structure. The real crystal's pattern can be another.", "It is an altermagnet, of d-wave type. No translation or inversion takes one spin's atoms to the other's, but a twofold screw rotation does. So the two spins' bands are split, with a sign that changes across two surfaces through Γ. Of the orders that were searched, the best that isn't an altermagnet lies 0.9 meV per Cu higher. An order that alternates from cell to cell is no altermagnet. For each of the 7 distinct ways to double the cell, the one that is most like this order was also run, with no atom moved from this order's own relaxed structure. The lowest of those, which alternates across the (100) planes, lies within 0.5 meV per Cu of it, which is too close to rank. The energy that is given for the best other order counts the lowest of the doubled cells too.", "The splittings leave out spin–orbit coupling, and are between each band and the same band of the other spin at its k-point. The largest splitting found in the top 1 eV of the filled states is 0.12 eV, between −0.16 and −0.05 eV from the valence top, at a point near k = (0.2, 0.33, 0.2). Bands are paired in order of energy, which understates a splitting where they cross. Here k is in the reciprocal axes of the conventional cell."]}, "run_times": {"this_property": ["r²SCAN+U single point, 8 runs (spin-polarised): from 48 s (50 atoms, 48 k-points) to 3.1 min (100 atoms, 24 k-points) on 16 vCPUs (AMD EPYC), summing to 16 min."]}}